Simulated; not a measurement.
{"formula": "ScCr3O9", "space_group": "Cc", "property": "altermagnetism and spin splitting", "method": {"name": "r²SCAN+U (U = 1 eV on Cr)", "program": "dft", "known_error": "Its classing of a given order agreed with a second analysis for all 137 antiferromagnets in our tests, and r²SCAN overstated the largest splitting by 40% in the one metal that we set against photoemission (Yang et al., arXiv:2405.12575)."}, "notes": ["These values belong to the calculated collinear order, which may well not be the real one, and another order would have others.", "The remaining notes are on the crystal's structure and ground state.", "r²SCAN+U can choose the wrong magnetic order, or give one to a crystal that really has none."], "caution": "The crystal's structure or ground state is in some doubt; see the notes after the results.", "values": {"is_altermagnet": true, "largest_spin_moment_within_a_sphere_μB": 0.8, "wave_type": "d", "mean_splitting_in_the_top_1_eV_of_filled_states_eV": 0.017, "mean_splitting_in_the_bottom_1_eV_of_empty_states_eV": 0.014, "largest_splitting_in_those_filled_states_eV": 0.093, "is_clearly_below_other_sorts_of_order": false, "best_other_order_less_best_altermagnet_meV_per_magnetic_atom": 0.9}, "structure": {"cell": {"a": 14.188, "b": 7.059, "c": 10.241, "beta": 125.8}, "sites": [["Sc", "4a", 0, 0.2409, 0], ["Cr", "4a", 0.1344, 0.413, 0.8238], ["Cr", "4a", 0.2569, 0.0425, 0.7601], ["Cr", "4a", 0.364, 0.4008, 0.679], ["O", "4a", 0.0284, 0.3427, 0.8342], ["O", "4a", 0.0975, 0.4546, 0.1687], ["O", "4a", 0.1441, 0.0636, 0.1027], ["O", "4a", 0.232, 0.4622, 0.4986], ["O", "4a", 0.2108, 0.2138, 0.833], ["O", "4a", 0.3322, 0.1685, 0.7034], ["O", "4a", 0.3514, 0.0993, 0.4076], ["O", "4a", 0.3888, 0.468, 0.3267], ["O", "4a", 0.4676, 0.3928, 0.6539]], "relaxed_in": "r²SCAN+U (U = 1 eV on Cr)", "starting_structure": "a calculated one from the Alexandria database"}, "ground_state": {"method": "r²SCAN+U", "program": "dft", "energy_above_hull_meV_per_atom": 129, "magnetic_order": "antiferromagnetic", "kind_of_order_is_decided_in_this_method": false}, "notes_on_the_results": {"notes": ["In the calculated order, spins are parallel out to 3.30 Å, and opposed in all of the Cr1–Cr3 pairs at 3.42 Å and in none at 4.30 Å. An element's sites are numbered as they come in the structure. The real crystal's pattern can be another.", "It is an altermagnet, of d-wave type. No translation or inversion takes one spin's atoms to the other's, but a glide reflection does. So the two spins' bands are split, with a sign that changes across two surfaces through Γ. Of the orders that were searched, the best that isn't an altermagnet lies within 1 meV per Cr of it, which is too close to rank. An order that alternates from cell to cell is no altermagnet. For each of the 5 distinct ways to double the cell, the one that is most like this order was also run, with no atom moved from this order's own relaxed structure. The lowest of those, which alternates across the (100) planes, lies 1.1 meV per Cr higher. The energy that is given for the best other order counts the lowest of the doubled cells too.", "The splittings leave out spin–orbit coupling, and are between each band and the same band of the other spin at its k-point. A mean splitting is over a mesh of 251 k-points that is skewed to keep off the planes where symmetry allows no splitting. The largest splitting found in the top 1 eV of the filled states is 0.093 eV, between −0.09 and 0.00 eV from the valence top, at the zone-boundary point k = (0.5, 0.5, 0). Bands are paired in order of energy, which understates a splitting where they cross. Here k is in the reciprocal axes of the conventional cell.", "The remaining notes are on the crystal's structure and ground state.", "The magnetic order is undecided, since the lowest states are too close to rank with confidence.", "The gap depends on the order: in r²SCAN+U and on the same k-points, another state, with a net moment of 3.0 μB per formula unit, has a gap that is 0.22 eV narrower.", "In our tests on oxides of tetravalent or pentavalent Cr, so narrow a gap in r²SCAN with a U was typically a quarter of HSE06's. So it may be several times too narrow, though the only one that we could set against measurement was too wide."]}, "run_times": {"this_property": ["r²SCAN+U single point with band energies (26 atoms, 108 k-points, bands at 125 k-points, spin-polarised): 90 s on 16 vCPUs (AMD EPYC).", "r²SCAN+U single point, 6 runs (spin-polarised): from 36 s (26 atoms, 4×4×4 k-mesh) to 1.8 min (52 atoms, 32 k-points) on 16 vCPUs (AMD EPYC), summing to 7.3 min.", "Together these used 2.4 vCPU-hours."]}}